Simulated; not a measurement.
{"formula": "Ba2P2O7", "space_group": "Amm2", "property": "Bader charges", "method": {"name": "r²SCAN, with Bader's analysis of the density", "program": "our DFT code", "known_error": "In our tests on over 100 crystals, our DFT code's and VASP's mean charges of an element differed by 0.01 e in the median, and by about 0.3 e at most, in perchlorates, where our DFT code's match a calculation with all the electrons."}, "notes": ["Sites are numbered by element in the order of the structure's list, and are given only where an element's atoms differ by 0.05 e or more.", "A Bader charge is not an oxidation state: in a salt it's usually smaller, and in an alloy it also counts how the atoms share the space.", "Our own script averages the atoms' charges, and gives any maximum of the density on a bond between two like atoms of a non-metal or metalloid to those atoms.", "The remaining notes are on the crystal's structure and ground state.", "The gap in r²SCAN is typically 20 to 30% too narrow, by our tests."], "caution": "The crystal's structure or ground state is in some doubt; see the notes after the results.", "values": {"mean_charges_e": {"Ba": 1.71, "P": 3.85, "O": -1.59}, "charges_of_unlike_sites_e": {"O1": -1.65, "O2": -1.58, "O3": -1.64, "O4": -1.58, "O5": -1.58, "O6": -1.58, "O7": -1.58}, "mean_basin_volumes_Å3": {"Ba": 25.1, "P": 2.9, "O": 16.9}}, "structure": {"cell": {"a": 7.193, "b": 15.966, "c": 9.45}, "sites": [["Ba", "2a", 0, 0, 0], ["Ba", "2b", 0.5, 0, 0.317], ["Ba", "4d", 0, 0.1902, 0.4196], ["Ba", "4e", 0.5, 0.1459, 0.7466], ["P", "4c", 0.2163, 0, 0.5977], ["P", "8f", 0.2794, 0.1695, 0.1198], ["O", "2a", 0, 0, 0.5588], ["O", "4c", 0.2445, 0, 0.757], ["O", "4e", 0.5, 0.1747, 0.1598], ["O", "8f", 0.2033, 0.2509, 0.1785], ["O", "8f", 0.211, 0.0926, 0.1983], ["O", "8f", 0.2563, 0.1622, 0.961], ["O", "8f", 0.2895, 0.0792, 0.5273]], "relaxed_in": "r²SCAN", "starting_structure": "a calculated one from the Alexandria database"}, "ground_state": {"method": "r²SCAN", "program": "our DFT code", "energy_above_hull_meV_per_atom": 38, "magnetic_order": "none"}, "notes_on_the_results": {"notes": ["The basins leave out 4% of the cell, where the density is under 0.001 electrons per bohr³.", "The remaining notes are on the crystal's structure and ground state.", "The crystal's relaxation moved far from the starting structure.", "The crystal lies 38 meV per atom above another structure of this formula, a measured one (COD 2228584) in space group Pnma."]}, "run_times": {"this_property": ["Our DFT code, r²SCAN single point with Bader charges (33 atoms, 80 k-points): 35 s on 16 vCPUs (AMD EPYC)."]}}